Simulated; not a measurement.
{"formula": "AlSb", "space_group": "F-43m", "property": "surface energy and band edges", "of": {"face": "(3 3 1)", "terminations": ["half a plane of Al, with Sb at 1.06 Å beneath it as cut", "half a plane of Al, with Sb at 0.35 Å beneath it as cut"]}, "method": {"name": "r²SCAN+rVV10 on a slab", "program": "dft"}, "notes": ["The cut leaves half of one plane on each side, and a face that ends in a whole plane can have very different values. The measurements needn't be of this ending.", "The cut breaks 9.7 Al–Sb (2.67 Å) bonds per nm², for the two new faces together.", "The slab's two sides differ, so its energy and stress are their means, and any pair of numbers is in the order of the terminations.", "The slab is bare and stoichiometric. A learned potential (PET-OMat) chose its cut.", "The values leave out spin–orbit coupling.", "The remaining notes are on the crystal's structure and ground state.", "The gap in r²SCAN+rVV10 is typically 20 to 30% too narrow, by our tests.", "With spin–orbit coupling a gap in r²SCAN+rVV10 is usually too narrow, so it needn't be nearer the real one than the gap without."], "caution": "Some of these results are doubtful; see the notes after them.", "structure": {"cell": {"a": 6.159}, "sites": [["Al", "4a", 0, 0, 0], ["Sb", "4c", 0.25, 0.25, 0.25]], "relaxed_in": "r²SCAN+rVV10", "starting_structure": "a measured one from the Crystallography Open Database", "slab": {"atoms": 60, "thickness_A": 21.2, "surface_cell": {"a": 8.71, "b": 9.74, "gamma": 77.1}}}, "values": {"mean_surface_energy_J_per_m2": null, "ionisation_energy_eV": null, "electron_affinity_eV": null}, "measured": ["The measured ionisation energy is 5.22 eV, on the (110) face, from the photoelectric threshold, on a cleaved single crystal (Fischer, Physical Review, 1965).", "The measured electron affinity is 3.6 eV, on the (110) face, from photoelectric threshold and band gap, on a cleaved single crystal (Fischer, Physical Review, 1965).", "A measured value depends on the face, and on how clean and flat the surface was."], "ground_state": {"method": "r²SCAN+rVV10", "program": "dft", "energy_above_hull_meV_per_atom": 0, "magnetic_order": "none"}, "notes_on_the_results": {"notes": ["As cut, the slab has an electric field inside, from a polar cut or from charge that passes between its sides, and it wasn't relaxed. Another termination of this face needn't have one. Such a field tilts a slab's levels, and makes its energy depend on its thickness. So its figures are unreliable, and none is given as a value."], "on_the_method": {"known_error": "None applies, since it gives no value."}}, "run_times": {"this_property": ["The learned potential PET-OMat, first guess at the structure, which DFT may not use (2 atoms): 10 s on 4 vCPUs (AMD EPYC).", "The learned potential PET-OMat, screening and relaxations of candidate slabs, 4 runs (at most 128 atoms): from 21 s (1 face) to 61 s (7 faces) on 16 vCPUs (AMD EPYC), summing to 2.5 min.", "r²SCAN+rVV10 relaxation in a fixed cell, 4 runs (cell with vacuum): from 28 s (14 atoms, 12 k-points, 3 steps) to 1.9 min (20 atoms, 9 k-points, 6 steps) on 16 vCPUs, summing to 5.8 min.", "r²SCAN+rVV10 single point, 12 runs: from 4 s (2 atoms, 175 k-points) to 87 s (4 atoms, 1,976 k-points) on 4 vCPUs, summing to 5.7 min.", "r²SCAN+rVV10 single point, 12 runs: from 17 s (2 atoms, 3,588 k-points) to 11 min (60 atoms, 42 k-points, cell with vacuum) on 16 vCPUs, summing to 29 min.", "r²SCAN+rVV10 single point with band energies, 2 runs (cell with vacuum): 74 s (20 atoms, 35 k-points, bands at 26 k-points) and 2.1 min (28 atoms, 25 k-points, bands at 16 k-points) on 16 vCPUs (Intel Xeon).", "r²SCAN+rVV10 single point with band energies, 2 runs (2 atoms, bands at 1 k-point): 3 s (6×6×6 k-mesh) and 3 s (5×5×5 k-mesh) on 4 vCPUs (Intel Xeon).", "HSE06 single point with band energies (2 atoms, 6×6×6 k-mesh, bands at 3 k-points): 43 s on 16 vCPUs (Intel Xeon).", "HSE06 single point, 2 runs (cell with vacuum): 79 s (14 atoms, 12 k-points) and 3.3 min (20 atoms, 9 k-points) on 16 vCPUs.", "Together these used 13 vCPU-hours.", "These runs were for 6 cuts of its faces together."]}}